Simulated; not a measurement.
{"material": "amorphous Hf₀.₈Ti₀.₂O₁.₄₅N₀.₃₆ on Ge", "family": "amorphous insulators on silicon, germanium and other cubic channels", "design": {"channel": "Ge", "host": "Hf", "guest": "Ti", "share": 0.2, "nitrogen": 0.2}, "what": "one periodic stack of amorphous Hf₀.₈Ti₀.₂O₁.₄₅N₀.₃₆ and Ge(001), with two interfaces", "formula": "Hf36Ti9Ge88N20O76", "method": "A stack is periodic, with two abrupt interfaces on Ge(001), and has no native oxide, interlayer, hydrogen or fixed charge. The insulator has just enough extra anions to take the electrons of the faces' cut bonds. The insulator was melted and quenched between the faces by the learned potential PET-MAD, with every mass set to 25 u, under restraints that keep the channel whole, its back bonds free of anions, the anions apart and the film unpolarised. Then r²SCAN relaxed it for up to about eight steps at one k-point, with the channel's inner planes held, and lined up the two sides by the potentials at their atoms. The insulator's edges are medians over 6 cells of the glass alone, which PET-MAD quenched and r²SCAN relaxed. They are from PBE0 with 1/ε∞ of exact exchange, in one snapshot of PET-MAD's zero-point and 300 K vibrations. The channel's edges are HSE06's at r²SCAN's lattice, with the valence edge raised as spin–orbit coupling raises r²SCAN's. The code is our DFT code, but for the channel's lattice and spin–orbit shift and the glass's ε∞, which are VASP's.", "check_against_measurements": {"summary": "This method failed its check, against internal photoemission from one group on 12 channels and photoemission from seven groups on silicon. Between channels, a change in the insulator's conduction edge over the channel's valence edge was 0.68 eV off (root mean square), where 0.5 was allowed and predicting no change gives 0.70. A change of insulator was 0.69 eV off for electrons, against 0.64, and 0.87 for holes, against 0.92. Without silica, both were about twice as far off as predicting no change. Against internal photoemission, the conduction edges of insulators other than silica lay 0.5 eV too low on silicon, on average, and 0.5 eV too high on germanium. Barriers for holes were 0.7 eV too high on average, and Al₂O₃'s and HfO₂'s on silicon 0.9 to 2.3 eV too high. Nine of the alloy channels weren't compared, SiGe among them. The channel's gap, which the barrier for electrons subtracts, is unchecked, as are the density, the permittivity and the bonds.", "properties": {}}, "caveats": ["The potential feels no long-range field, and it sets where the ions near the interface end up, and so the interface's dipole. Melting eight pairs again in r²SCAN moved their mean barriers by up to 0.7 eV, and the standard errors leave that out.", "A stack has a gap if r²SCAN gives it over 0.3 eV at its one k-point. The others are averaged in, and the mean is unsound if they are the majority.", "By our own rule, a cell is partly crystallised if its cations' strongest Bragg peak is over half a perfect crystal's. Glassy ones have 0.15 to 0.4 of it, and some lie between.", "The hybrid's gaps of these glasses can miss those of real films by about 2 eV either way. Silica's is 9.9 eV against a measured 8.9 (Afanas'ev and Stesmans, 2000)."], "against_photoemission": "This very pair wasn't compared. In the check's HfO₂ on Ge, the insulator's conduction edge over the channel's valence edge is 0.52 eV above one group's measured value, and the barrier for holes is within 0.1 eV of what follows from that group's gap of the insulator. Nitrogen moves the valence edge, and this design may miss by another amount.", "this_stack": {"electron_barrier_ev": 1.933, "hole_barrier_ev": 1.917, "r2scan_gap_at_one_k_point_ev": 0.226}, "mean_of_all_stacks": {"electron_barrier_ev": 1.521, "hole_barrier_ev": 2.332, "percent_with_a_gap": 80.0}, "partly_crystallised": false, "strongest_bragg_peak_of_the_cations": 0.188, "mean_atom_of_the_channel_faces": {"bonds_to_insulator_anions": 1.875, "bonds_to_insulator_cations": 0.125, "bonds_along_the_face": 0.125, "share_with_under_four_bonds": 0.0}, "largest_force_left_ev_angstrom": 0.115, "quench_ps": 14.4, "structure_from_learned_potential": {"lattice_angstrom": [[11.361, 0.0, 0.0], [0.0, 11.361, 0.0], [0.0, 0.0, 30.709]], "sites_fractional": [["Ge", 0.9872, 0.9812, 0.4554], ["Ge", 0.2788, 0.2866, 0.4611], ["Ge", 0.9672, 0.4902, 0.4656], ["Ge", 0.2498, 0.7606, 0.4686], ["Ge", 0.4682, 0.9743, 0.4644], ["Ge", 0.7526, 0.2582, 0.464], ["Ge", 0.4412, 0.4556, 0.4553], ["Ge", 0.7747, 0.7721, 0.4663], ["Ge", 0.1183, 0.3814, 0.4193], ["Ge", 0.3686, 0.1237, 0.4177], ["Ge", 0.1273, 0.8664, 0.4133], ["Ge", 0.3562, 0.6222, 0.4162], ["Ge", 0.6115, 0.3674, 0.417], ["Ge", 0.8659, 0.1237, 0.4161], ["Ge", 0.6182, 0.8689, 0.4202], ["Ge", 0.8689, 0.628, 0.4167], ["Ge", 0.9985, 0.2486, 0.3721], ["Ge", 0.2471, 0.9997, 0.3701], ["Ge", 0.9973, 0.7455, 0.3695], ["Ge", 0.2397, 0.4974, 0.3691], ["Ge", 0.4958, 0.2422, 0.3697], ["Ge", 0.7425, 0.9944, 0.3715], ["Ge", 0.4965, 0.7436, 0.3723], ["Ge", 0.7429, 0.4977, 0.3722], ["Ge", 0.125, 0.125, 0.3237], ["Ge", 0.375, 0.375, 0.3237], ["Ge", 0.125, 0.625, 0.3237], ["Ge", 0.375, 0.875, 0.3237], ["Ge", 0.625, 0.125, 0.3237], ["Ge", 0.875, 0.375, 0.3237], ["Ge", 0.625, 0.625, 0.3237], ["Ge", 0.875, 0.875, 0.3237], ["Ge", 0.0, 0.0, 0.2775], ["Ge", 0.25, 0.25, 0.2775], ["Ge", 0.0, 0.5, 0.2775], ["Ge", 0.25, 0.75, 0.2775], ["Ge", 0.5, 0.0, 0.2775], ["Ge", 0.75, 0.25, 0.2775], ["Ge", 0.5, 0.5, 0.2775], ["Ge", 0.75, 0.75, 0.2775], ["Ge", 0.125, 0.375, 0.2312], ["Ge", 0.375, 0.125, 0.2312], ["Ge", 0.125, 0.875, 0.2312], ["Ge", 0.375, 0.625, 0.2312], ["Ge", 0.625, 0.375, 0.2312], ["Ge", 0.875, 0.125, 0.2312], ["Ge", 0.625, 0.875, 0.2312], ["Ge", 0.875, 0.625, 0.2312], ["Ge", 0.0, 0.25, 0.185], ["Ge", 0.25, 0.0, 0.185], ["Ge", 0.0, 0.75, 0.185], ["Ge", 0.25, 0.5, 0.185], ["Ge", 0.5, 0.25, 0.185], ["Ge", 0.75, 0.0, 0.185], ["Ge", 0.5, 0.75, 0.185], ["Ge", 0.75, 0.5, 0.185], ["Ge", 0.125, 0.125, 0.1387], ["Ge", 0.375, 0.375, 0.1387], ["Ge", 0.125, 0.625, 0.1387], ["Ge", 0.375, 0.875, 0.1387], ["Ge", 0.625, 0.125, 0.1387], ["Ge", 0.875, 0.375, 0.1387], ["Ge", 0.625, 0.625, 0.1387], ["Ge", 0.875, 0.875, 0.1387], ["Ge", 0.002, 0.9976, 0.0873], ["Ge", 0.2557, 0.2461, 0.0907], ["Ge", 0.0124, 0.4897, 0.0919], ["Ge", 0.2492, 0.7533, 0.0926], ["Ge", 0.508, 0.0039, 0.091], ["Ge", 0.7506, 0.2486, 0.0918], ["Ge", 0.5063, 0.4985, 0.0927], ["Ge", 0.766, 0.7413, 0.0913], ["Ge", 0.1481, 0.3784, 0.0422], ["Ge", 0.3925, 0.1405, 0.0423], ["Ge", 0.1369, 0.8714, 0.0387], ["Ge", 0.3795, 0.627, 0.051], ["Ge", 0.6359, 0.3801, 0.0447], ["Ge", 0.8743, 0.1317, 0.0422], ["Ge", 0.6481, 0.8788, 0.0494], ["Ge", 0.91, 0.6252, 0.0444], ["Ge", 0.0036, 0.2631, 0.9974], ["Ge", 0.3046, 0.9773, 0.9996], ["Ge", 0.077, 0.6953, 0.992], ["Ge", 0.2766, 0.5139, 0.9951], ["Ge", 0.4782, 0.3138, 0.9945], ["Ge", 0.7401, 0.0135, 0.9933], ["Ge", 0.5029, 0.7651, 0.0114], ["Ge", 0.7966, 0.4795, 0.0028], ["Hf", 0.4877, 0.9696, 0.9283], ["O", 0.8503, 0.8805, 0.628], ["O", 0.1918, 0.8653, 0.7895], ["O", 0.7528, 0.5179, 0.9488], ["O", 0.4028, 0.427, 0.5772], ["Ti", 0.898, 0.12, 0.9084], ["N", 0.3829, 0.1631, 0.7888], ["O", 0.8139, 0.4591, 0.6966], ["N", 0.9259, 0.3744, 0.8394], ["O", 0.4359, 0.6939, 0.5891], ["O", 0.3829, 0.6923, 0.7831], ["Hf", 0.973, 0.2221, 0.8068], ["Hf", 0.5817, 0.2166, 0.6478], ["O", 0.0153, 0.5641, 0.7283], ["O", 0.6185, 0.4055, 0.6504], ["N", 0.7374, 0.2339, 0.5227], ["O", 0.8905, 0.7515, 0.6955], ["O", 0.9091, 0.382, 0.9778], ["Hf", 0.1886, 0.041, 0.635], ["N", 0.1637, 0.7278, 0.5163], ["Hf", 0.3405, 0.9934, 0.7984], ["N", 0.8378, 0.6029, 0.7838], ["O", 0.966, 0.8591, 0.8575], ["O", 0.2323, 0.1328, 0.6865], ["O", 0.4942, 0.5241, 0.7346], ["O", 0.7383, 0.6952, 0.6171], ["O", 0.9964, 0.3528, 0.7578], ["Hf", 0.6748, 0.6618, 0.9187], ["O", 0.7352, 0.9371, 0.5578], ["O", 0.4933, 0.5482, 0.4974], ["Hf", 0.1093, 0.8976, 0.5505], ["Ti", 0.7949, 0.7981, 0.5703], ["O", 0.9781, 0.7399, 0.9497], ["O", 0.074, 0.0218, 0.5014], ["Ti", 0.8629, 0.3555, 0.5365], ["N", 0.0217, 0.0315, 0.5884], ["O", 0.5947, 0.6602, 0.8043], ["N", 0.5405, 0.5804, 0.8822], ["O", 0.2349, 0.5947, 0.7318], ["O", 0.1378, 0.1889, 0.7971], ["O", 0.7903, 0.7908, 0.9002], ["Hf", 0.1475, 0.8422, 0.8534], ["O", 0.6823, 0.6444, 0.7035], ["O", 0.2812, 0.5662, 0.6458], ["O", 0.1498, 0.4584, 0.5819], ["Hf", 0.5036, 0.5538, 0.56], ["Hf", 0.0757, 0.6147, 0.5603], ["O", 0.7464, 0.7209, 0.5197], ["Hf", 0.3228, 0.7412, 0.6335], ["N", 0.9674, 0.521, 0.5233], ["O", 0.0318, 0.5018, 0.9084], ["O", 0.7521, 0.8503, 0.8119], ["Hf", 0.459, 0.4228, 0.8964], ["O", 0.1831, 0.2252, 0.6042], ["Hf", 0.7438, 0.5157, 0.6261], ["O", 0.8676, 0.9921, 0.95], ["O", 0.2467, 0.9944, 0.8561], ["Hf", 0.356, 0.2133, 0.7185], ["N", 0.8617, 0.3724, 0.4725], ["O", 0.7668, 0.069, 0.8732], ["Hf", 0.2614, 0.7748, 0.7382], ["N", 0.1882, 0.6139, 0.9625], ["Hf", 0.3351, 0.5032, 0.7741], ["N", 0.7183, 0.2355, 0.7012], ["Ti", 0.4722, 0.9311, 0.6834], ["O", 0.1693, 0.7947, 0.6036], ["N", 0.6258, 0.0581, 0.9555], ["Hf", 0.1739, 0.5694, 0.8804], ["O", 0.6236, 0.3314, 0.8618], ["O", 0.4053, 0.2971, 0.6598], ["O", 0.9655, 0.7705, 0.5715], ["O", 0.5385, 0.2918, 0.9397], ["O", 0.7826, 0.9911, 0.693], ["Hf", 0.5393, 0.2619, 0.801], ["O", 0.0384, 0.6595, 0.8358], ["Hf", 0.174, 0.097, 0.9061], ["Hf", 0.2615, 0.292, 0.8211], ["O", 0.5189, 0.2903, 0.7364], ["O", 0.5447, 0.0409, 0.5065], ["N", 0.2774, 0.725, 0.8687], ["Hf", 0.893, 0.2884, 0.7109], ["O", 0.5522, 0.8352, 0.8912], ["O", 0.1306, 0.4052, 0.6656], ["Hf", 0.0078, 0.4971, 0.7981], ["O", 0.3332, 0.9248, 0.6465], ["N", 0.8782, 0.1506, 0.7561], ["Ti", 0.8591, 0.6095, 0.7253], ["N", 0.3945, 0.4316, 0.9693], ["Hf", 0.6521, 0.0982, 0.5545], ["O", 0.6414, 0.0952, 0.7898], ["Hf", 0.5413, 0.698, 0.7426], ["O", 0.5773, 0.8848, 0.6431], ["Ti", 0.7368, 0.0994, 0.7357], ["O", 0.2192, 0.226, 0.5089], ["O", 0.0319, 0.6139, 0.635], ["O", 0.0949, 0.9294, 0.915], ["O", 0.5982, 0.8608, 0.7245], ["Ti", 0.1195, 0.1532, 0.5485], ["O", 0.8729, 0.42, 0.6005], ["O", 0.5989, 0.6982, 0.9739], ["Hf", 0.0116, 0.7964, 0.6455], ["O", 0.2849, 0.3538, 0.7465], ["Hf", 0.8587, 0.7232, 0.8368], ["O", 0.2974, 0.4639, 0.8949], ["O", 0.0067, 0.1233, 0.8665], ["O", 0.8168, 0.2552, 0.9176], ["O", 0.2328, 0.0134, 0.567], ["Hf", 0.2915, 0.3931, 0.6233], ["N", 0.1855, 0.4719, 0.817], ["O", 0.6795, 0.3879, 0.781], ["O", 0.8891, 0.876, 0.4797], ["N", 0.7889, 0.5739, 0.8702], ["O", 0.4791, 0.8964, 0.817], ["Hf", 0.6464, 0.9663, 0.8351], ["O", 0.5007, 0.0924, 0.6875], ["N", 0.9906, 0.2608, 0.551], ["Hf", 0.6323, 0.4169, 0.7179], ["O", 0.2535, 0.2319, 0.881], ["O", 0.9628, 0.2201, 0.6565], ["N", 0.4193, 0.8748, 0.9805], ["Hf", 0.6678, 0.5115, 0.8285], ["Hf", 0.0334, 0.34, 0.6103], ["O", 0.528, 0.1692, 0.5907], ["O", 0.1596, 0.7532, 0.6852], ["O", 0.5285, 0.0847, 0.8745], ["Hf", 0.4502, 0.726, 0.849], ["Hf", 0.6479, 0.1898, 0.9049], ["O", 0.0409, 0.1784, 0.9479], ["O", 0.3549, 0.9342, 0.7366], ["Ti", 0.936, 0.8631, 0.9188], ["O", 0.0508, 0.963, 0.6671], ["O", 0.4095, 0.747, 0.6948], ["Hf", 0.8817, 0.435, 0.901], ["O", 0.3606, 0.8703, 0.483], ["O", 0.6648, 0.4994, 0.5708], ["O", 0.7401, 0.1346, 0.6153], ["Hf", 0.8923, 0.0565, 0.6355], ["Hf", 0.7236, 0.8239, 0.6744], ["O", 0.3153, 0.0484, 0.9439], ["Ti", 0.1325, 0.5611, 0.6824], ["N", 0.4295, 0.3955, 0.8231]]}, "structure_after_r2scan": {"lattice_angstrom": [[11.361, 0.0, 0.0], [0.0, 11.361, 0.0], [0.0, 0.0, 30.709]], "sites_fractional": [["Ge", 0.9853, 0.9845, 0.4559], ["Ge", 0.2798, 0.2902, 0.4629], ["Ge", 0.9651, 0.4894, 0.4669], ["Ge", 0.2474, 0.7628, 0.4703], ["Ge", 0.4664, 0.976, 0.4656], ["Ge", 0.7502, 0.2606, 0.4649], ["Ge", 0.4403, 0.4597, 0.4558], ["Ge", 0.7761, 0.7746, 0.4676], ["Ge", 0.119, 0.382, 0.4195], ["Ge", 0.3677, 0.1265, 0.4184], ["Ge", 0.1268, 0.8698, 0.414], ["Ge", 0.3553, 0.6257, 0.4162], ["Ge", 0.6108, 0.3717, 0.4171], ["Ge", 0.864, 0.1257, 0.4161], ["Ge", 0.6186, 0.8716, 0.4207], ["Ge", 0.8701, 0.6298, 0.4167], ["Ge", 0.9986, 0.2503, 0.3727], ["Ge", 0.2486, 0.0009, 0.3706], ["Ge", 0.9987, 0.7472, 0.3697], ["Ge", 0.2403, 0.4986, 0.3693], ["Ge", 0.4965, 0.2434, 0.37], ["Ge", 0.7433, 0.9947, 0.3714], ["Ge", 0.4971, 0.745, 0.3729], ["Ge", 0.7442, 0.4987, 0.3726], ["Ge", 0.125, 0.125, 0.3237], ["Ge", 0.375, 0.375, 0.3237], ["Ge", 0.125, 0.625, 0.3237], ["Ge", 0.375, 0.875, 0.3237], ["Ge", 0.625, 0.125, 0.3237], ["Ge", 0.875, 0.375, 0.3237], ["Ge", 0.625, 0.625, 0.3237], ["Ge", 0.875, 0.875, 0.3237], ["Ge", 0.0, 0.0, 0.2775], ["Ge", 0.25, 0.25, 0.2775], ["Ge", 0.0, 0.5, 0.2775], ["Ge", 0.25, 0.75, 0.2775], ["Ge", 0.5, 0.0, 0.2775], ["Ge", 0.75, 0.25, 0.2775], ["Ge", 0.5, 0.5, 0.2775], ["Ge", 0.75, 0.75, 0.2775], ["Ge", 0.125, 0.375, 0.2312], ["Ge", 0.375, 0.125, 0.2312], ["Ge", 0.125, 0.875, 0.2312], ["Ge", 0.375, 0.625, 0.2312], ["Ge", 0.625, 0.375, 0.2312], ["Ge", 0.875, 0.125, 0.2312], ["Ge", 0.625, 0.875, 0.2312], ["Ge", 0.875, 0.625, 0.2312], ["Ge", 0.0, 0.25, 0.185], ["Ge", 0.25, 0.0, 0.185], ["Ge", 0.0, 0.75, 0.185], ["Ge", 0.25, 0.5, 0.185], ["Ge", 0.5, 0.25, 0.185], ["Ge", 0.75, 0.0, 0.185], ["Ge", 0.5, 0.75, 0.185], ["Ge", 0.75, 0.5, 0.185], ["Ge", 0.125, 0.125, 0.1387], ["Ge", 0.375, 0.375, 0.1387], ["Ge", 0.125, 0.625, 0.1387], ["Ge", 0.375, 0.875, 0.1387], ["Ge", 0.625, 0.125, 0.1387], ["Ge", 0.875, 0.375, 0.1387], ["Ge", 0.625, 0.625, 0.1387], ["Ge", 0.875, 0.875, 0.1387], ["Ge", 0.9989, 0.9971, 0.0882], ["Ge", 0.2529, 0.2462, 0.0917], ["Ge", 0.0082, 0.4899, 0.0923], ["Ge", 0.247, 0.7539, 0.0936], ["Ge", 0.5063, 0.005, 0.0915], ["Ge", 0.7487, 0.2487, 0.0923], ["Ge", 0.5047, 0.499, 0.0938], ["Ge", 0.7639, 0.7425, 0.0921], ["Ge", 0.1386, 0.3734, 0.043], ["Ge", 0.3853, 0.1368, 0.0429], ["Ge", 0.1294, 0.8682, 0.0399], ["Ge", 0.3714, 0.6223, 0.0527], ["Ge", 0.6292, 0.3779, 0.0453], ["Ge", 0.8662, 0.1254, 0.0428], ["Ge", 0.6398, 0.874, 0.05], ["Ge", 0.9004, 0.6221, 0.0448], ["Ge", 0.9919, 0.2585, 0.9992], ["Ge", 0.2961, 0.972, 0.0023], ["Ge", 0.066, 0.6936, 0.9949], ["Ge", 0.2638, 0.5103, 0.9985], ["Ge", 0.4676, 0.3113, 0.9974], ["Ge", 0.7283, 0.0098, 0.9947], ["Ge", 0.4932, 0.7592, 0.014], ["Ge", 0.7878, 0.4769, 0.0037], ["Hf", 0.473, 0.9642, 0.9307], ["O", 0.8388, 0.8825, 0.629], ["O", 0.1757, 0.8634, 0.7906], ["O", 0.7411, 0.5148, 0.9501], ["O", 0.3969, 0.4349, 0.5784], ["Ti", 0.8859, 0.1186, 0.9097], ["N", 0.3731, 0.1645, 0.7901], ["O", 0.8021, 0.4605, 0.6974], ["N", 0.9208, 0.3741, 0.8399], ["O", 0.4267, 0.6993, 0.591], ["O", 0.3673, 0.6946, 0.7846], ["Hf", 0.9659, 0.2217, 0.8074], ["Hf", 0.57, 0.2214, 0.6487], ["O", 0.0043, 0.5607, 0.7272], ["O", 0.6092, 0.4079, 0.6518], ["N", 0.7338, 0.2361, 0.5235], ["O", 0.8818, 0.7559, 0.6963], ["O", 0.8979, 0.3773, 0.9805], ["Hf", 0.178, 0.0426, 0.6365], ["N", 0.1602, 0.7308, 0.5179], ["Hf", 0.324, 0.9957, 0.8001], ["N", 0.8369, 0.6077, 0.7837], ["O", 0.9473, 0.8544, 0.8596], ["O", 0.2196, 0.1347, 0.6881], ["O", 0.4827, 0.5286, 0.7362], ["O", 0.7308, 0.6949, 0.619], ["O", 0.9909, 0.3494, 0.7589], ["Hf", 0.6561, 0.6565, 0.9208], ["O", 0.7268, 0.94, 0.5592], ["O", 0.4844, 0.553, 0.4986], ["Hf", 0.0987, 0.9015, 0.5511], ["Ti", 0.7859, 0.801, 0.5721], ["O", 0.9659, 0.7404, 0.954], ["O", 0.0726, 0.0267, 0.5015], ["Ti", 0.8605, 0.3555, 0.5373], ["N", 0.0127, 0.0333, 0.5897], ["O", 0.5757, 0.6607, 0.8073], ["N", 0.5155, 0.5753, 0.886], ["O", 0.2213, 0.5965, 0.7328], ["O", 0.1321, 0.1861, 0.8008], ["O", 0.7766, 0.7819, 0.9044], ["Hf", 0.1286, 0.8372, 0.8537], ["O", 0.6723, 0.6505, 0.7074], ["O", 0.2726, 0.57, 0.6471], ["O", 0.1419, 0.4613, 0.583], ["Hf", 0.4959, 0.5617, 0.5609], ["Hf", 0.0691, 0.6174, 0.5615], ["O", 0.7425, 0.7233, 0.5203], ["Hf", 0.3126, 0.7458, 0.6349], ["N", 0.9621, 0.5228, 0.5243], ["O", 0.0095, 0.5086, 0.9106], ["O", 0.7341, 0.8471, 0.8157], ["Hf", 0.4363, 0.4164, 0.9009], ["O", 0.1749, 0.2282, 0.6055], ["Hf", 0.7363, 0.5149, 0.6262], ["O", 0.8554, 0.9907, 0.9519], ["O", 0.23, 0.9889, 0.8575], ["Hf", 0.3438, 0.2157, 0.7194], ["N", 0.8633, 0.3697, 0.4725], ["O", 0.7531, 0.0652, 0.8753], ["Hf", 0.2484, 0.7767, 0.7394], ["N", 0.1752, 0.6103, 0.966], ["Hf", 0.3213, 0.5044, 0.7747], ["N", 0.7079, 0.2374, 0.7029], ["Ti", 0.4622, 0.9347, 0.6853], ["O", 0.1601, 0.7996, 0.6045], ["N", 0.6116, 0.0535, 0.9582], ["Hf", 0.1566, 0.5662, 0.8819], ["O", 0.6055, 0.3248, 0.8645], ["O", 0.3931, 0.3009, 0.661], ["O", 0.9569, 0.7747, 0.5722], ["O", 0.5241, 0.2848, 0.9428], ["O", 0.7741, 0.9925, 0.694], ["Hf", 0.5274, 0.2612, 0.8006], ["O", 0.0256, 0.6579, 0.8383], ["Hf", 0.1622, 0.0931, 0.9065], ["Hf", 0.2518, 0.2954, 0.824], ["O", 0.5067, 0.2943, 0.7366], ["O", 0.5384, 0.0435, 0.5084], ["N", 0.2592, 0.722, 0.8711], ["Hf", 0.8822, 0.2923, 0.7118], ["O", 0.5347, 0.8254, 0.8959], ["O", 0.1222, 0.4077, 0.6663], ["Hf", 0.9984, 0.4972, 0.7974], ["O", 0.3222, 0.9278, 0.6488], ["N", 0.8674, 0.1534, 0.7571], ["Ti", 0.8491, 0.6137, 0.7256], ["N", 0.3809, 0.427, 0.9719], ["Hf", 0.6449, 0.1031, 0.556], ["O", 0.6305, 0.097, 0.7909], ["Hf", 0.5281, 0.7024, 0.7446], ["O", 0.5673, 0.8868, 0.6452], ["Ti", 0.7274, 0.1012, 0.7366], ["O", 0.2202, 0.2349, 0.5113], ["O", 0.0218, 0.6168, 0.6346], ["O", 0.0772, 0.9285, 0.9158], ["O", 0.5867, 0.8656, 0.7266], ["Ti", 0.119, 0.1572, 0.5491], ["O", 0.8662, 0.4199, 0.6007], ["O", 0.5866, 0.6831, 0.978], ["Hf", 0.0009, 0.7995, 0.6461], ["O", 0.2721, 0.3543, 0.7484], ["Hf", 0.8408, 0.7175, 0.8385], ["O", 0.273, 0.4508, 0.8971], ["O", 0.9954, 0.1245, 0.868], ["O", 0.8031, 0.253, 0.9189], ["O", 0.2227, 0.0181, 0.5683], ["Hf", 0.2843, 0.3993, 0.6236], ["N", 0.1755, 0.4749, 0.8185], ["O", 0.664, 0.3925, 0.783], ["O", 0.8905, 0.8779, 0.4812], ["N", 0.7621, 0.5671, 0.8696], ["O", 0.4617, 0.8979, 0.8207], ["Hf", 0.6307, 0.9686, 0.8356], ["O", 0.4886, 0.096, 0.6884], ["N", 0.9859, 0.2616, 0.5525], ["Hf", 0.6205, 0.4217, 0.7197], ["O", 0.2546, 0.223, 0.8827], ["O", 0.9509, 0.2232, 0.6576], ["N", 0.4093, 0.8694, 0.9836], ["Hf", 0.6288, 0.5062, 0.8324], ["Hf", 0.027, 0.3412, 0.612], ["O", 0.5196, 0.1771, 0.591], ["O", 0.148, 0.7543, 0.6858], ["O", 0.5163, 0.0774, 0.8777], ["Hf", 0.4316, 0.7248, 0.8517], ["Hf", 0.6339, 0.1865, 0.9067], ["O", 0.0294, 0.1766, 0.9495], ["O", 0.3437, 0.9356, 0.7391], ["Ti", 0.9209, 0.8588, 0.9208], ["O", 0.0391, 0.9657, 0.6681], ["O", 0.3982, 0.7499, 0.6966], ["Hf", 0.8652, 0.4335, 0.8997], ["O", 0.3605, 0.8705, 0.4836], ["O", 0.6551, 0.5026, 0.5718], ["O", 0.7298, 0.1372, 0.6167], ["Hf", 0.8824, 0.0586, 0.6362], ["Hf", 0.7136, 0.8268, 0.6765], ["O", 0.2989, 0.0406, 0.9466], ["Ti", 0.1224, 0.5644, 0.6826], ["N", 0.4208, 0.3989, 0.8243]]}, "definitions": "The barrier for holes is the channel's valence edge less the insulator's, and that for electrons is the insulator's conduction edge less the channel's. By our own rule, the glass's valence edge passes over one filled level for every 20 anions, which in oxides usually puts it 0.2 to 0.7 eV under the highest, and with nitrogen can put it further. Its conduction edge passes over up to as many empty levels that are spread over fewer than ten atoms.", "run_times": ["r²SCAN and HSE06 on the channel's crystal in our DFT code (8 atoms): 44 s on 16 vCPUs (Intel Xeon).", "melt, quench and vibrations of the glass with PET-MAD, 6 runs (99 atoms): 696 to 803 s each on 4 vCPUs (Intel Xeon).", "r²SCAN relaxation of the glass in our DFT code, 6 runs (99 atoms): 232 to 465 s each on 16 vCPUs (AMD EPYC, Intel Xeon).", "levels of the glass in our DFT code, once with HSE06 and twice with dielectric-dependent PBE0, 6 runs (99 atoms): 440 to 989 s each on 16 vCPUs (AMD EPYC, Intel Xeon).", "melt and quench of the insulator on the channel with PET-MAD, 10 runs (229 atoms): 404 to 2,013 s each on 16 vCPUs (AMD EPYC, Intel Xeon).", "r²SCAN relaxation of the stack in our DFT code, 10 runs (229 atoms): 400 to 753 s each on 16 vCPUs (AMD EPYC, Intel Xeon)."]}